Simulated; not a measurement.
{"formula": "Ho2(C2O4)(HPO3)2·4H2O", "space_group": "P-1", "property": "band gap under pressure", "method": {"name": "r²SCAN, from cells of slightly less and more volume with the shape and atoms relaxed, at 0 K", "program": "our DFT code", "known_error": "In our tests of r²SCAN on nine mostly stiff crystals without moments, the gap's dE/d ln V was on average 1.0 eV from the measured one and its dE/dP 7 meV per GPa, though a soft crystal's error per GPa can be many times that; none of those tests used our PAW files with 4f in the core."}, "notes": ["With 4f held in the core, the band edges are those of the other electrons, and the real crystal may have a 4f level between them.", "The remaining notes are on the crystal's structure and ground state.", "Ho is calculated as trivalent, with its 4f electrons held in the core, so their moment and levels are left out. Its PAW file is pslibrary's, regenerated with an added f projector that was set by agreement with VASP.", "The gap in r²SCAN is usually too narrow, but the 4f levels that are left out, above all Pr's and Tb's, can really lie inside a wide gap, and make the real one narrower still."], "caution": "Some of these results are doubtful; see the notes after them.", "values": {"gap_slope_with_pressure_meV_per_GPa": 11.0, "gap_slope_with_log_volume_eV": -0.49, "least_direct_gap_slope_with_log_volume_eV": 0.14, "hydrostatic_bulk_modulus_GPa": 44.2}, "structure": {"cell": {"a": 6.418, "b": 6.822, "c": 7.514, "alpha": 110.7, "beta": 94.67, "gamma": 90.93}, "sites": [["Ho", "2i", 0.1234, 0.2214, 0.4339], ["H", "2i", 0.1663, 0.5163, 0.8183], ["H", "2i", 0.276, 0.3213, 0.8533], ["H", "2i", 0.3906, 0.7097, 0.2963], ["H", "2i", 0.5473, 0.1527, 0.932], ["H", "2i", 0.5426, 0.7629, 0.8721], ["C", "2i", 0.065, 0.9078, 0.0011], ["P", "2i", 0.3323, 0.747, 0.4797], ["O", "2i", 0.06, 0.7558, 0.8456], ["O", "2i", 0.1653, 0.9236, 0.1553], ["O", "2i", 0.1797, 0.5679, 0.4702], ["O", "2i", 0.1991, 0.9425, 0.5372], ["O", "2i", 0.2005, 0.3693, 0.7584], ["O", "2i", 0.4241, 0.2126, 0.993], ["O", "2i", 0.4685, 0.2296, 0.3898]], "relaxed_in": "r²SCAN", "starting_structure": "a measured one from the Crystallography Open Database"}, "ground_state": {"method": "r²SCAN", "program": "our DFT code", "energy_above_hull_meV_per_atom": 113, "band_gap_eV": 4.28, "magnetic_order_without_4f_moments": "none"}, "notes_on_the_results": {"notes": ["With 2% less and more volume (steps of 0.02 in ln V), and the shape and atoms relaxed, the pressure changes by +0.92 and −0.85 GPa, which is a bulk modulus of 44.2 GPa. Each 1% of volume changes a by 0.23%, b by 0.22% and c by 0.71%, and the angles too.", "The r²SCAN gap changes by +9 meV when squeezed and by −10 meV when stretched, so dE/d ln V is −0.49 eV and dE/dP is 11.0 meV per GPa.", "The least direct gap changes by −4 meV when squeezed and by +2 meV when stretched, so its dE/d ln V is 0.14 eV and its dE/dP is −3.3 meV per GPa.", "A slope of under 1 eV in the volume is within the method's error, so even its sign is unsure."]}, "run_times": {"this_property": ["Our DFT code, r²SCAN relaxation in a fixed cell, 11 runs (30 atoms, 120 k-points): from 18 s (1 step) to 49 s (7 steps) on 16 vCPUs (AMD EPYC), summing to 6.6 min.", "Our DFT code, r²SCAN single point with band energies, 3 runs (30 atoms, 36 k-points, bands at 84 k-points): 13 to 14 s each on 16 vCPUs (AMD EPYC), summing to 40 s.", "Together these used 1.9 vCPU-hours."]}}